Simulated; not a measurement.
{"property": "core-level binding energies and their shifts (XPS)", "surface": "bare Ir(111)", "species": "CH2 (methylene), adsorbed whole. Its C is bonded to 2 Ir of the surface.", "structure_from": "r²SCAN+rVV10 in our DFT code relaxed it, after a search with a learned potential. It's the lowest structure found in which the adsorbate stays whole, but the search also met a lower product of a reaction. In that functional it lies at -4.26 eV from the clean slab and the free adsorbate.", "series": ["Core levels after adsorption of CHx on bare Ir(111), changing the number of H", "Core levels after adsorption of CH2 on the close-packed faces of bare metals, changing the metal"], "slab": "The slab was cut from the bulk crystal, with 4 atomic layers. The lowest 2 are held at the bulk's places. Here its cell has 64 Ir, C and 2 H in all, on 1.02 nm², which makes 0.98 of the added species per nm².", "definition": "A binding energy is the energy that takes one electron out of that atom's core shell, with the other electrons relaxed and the nuclei held, as in the main line of an X-ray photoelectron spectrum (XPS). It counts from the Fermi level. For a shift from a gas, the clean face's work function is added. A shift is this line less the other, so that a positive one is a higher binding energy. Its initial-state part is the change in the depth of the shell's Kohn–Sham level without a hole, and its final-state part is the rest, which is negative where the hole is better screened. Satellites, multiplets and vibrations are left out.", "method": "Plane-wave PAW DFT in VASP 6.6.1, in r²SCAN, RPBE and PBEsol, all on that one structure, with a cutoff of 450 eV, real-space projectors, Gaussian smearing of 0.15 eV, a shifted 3×3 mesh, and the Coulomb kernel cut off across the vacuum. The PAW files are Ir, C and H. Each energy is the difference of two self-consistent total energies, with and without the hole (ΔSCF). The hole is spherical and has no spin, and the rest of the core is frozen. The runs have no spin. The electron goes to the Fermi level. Our own classical correction, for a charge and its mirror image with the calculated dipole, takes out the repulsion of the hole's periodic images. Charges are Bader's, from critic2, and count the hole's own. They're only a rough guide to a shift, since a hole makes its atom's basin swell, and the border between two atoms of one element moves easily. So a species' gain of Bader electrons overstates what the hole draws from the slab, most of all where its atom is bonded to the surface. A bond here is a distance within about 0.4 Å of the sum of two covalent radii.", "scale": "The calculation gives only differences, so each functional is made to match one measured line of each element, which no shift depends on: C 1s at 290.84 eV in CH4 gas (as given by Wang and Chong, 2025); Ir 4f7/2 at 60.8 eV from the Fermi level in iridium (as given by the X-Ray Data Booklet).", "known_errors": "Our lab check was on faces of metals, clean and with atoms or small molecules. r²SCAN missed 19 measured shifts of the substrate's own top atoms by 0.07 eV on average, or 20% of their mean size (RPBE by 0.06 eV and PBEsol by 0.06 eV), and by 0.1 at most, and had the right sign in 15 of the 15 of 0.2 eV or more. It missed 34 binding energies by 0.20 eV on average, or 0.05% (RPBE by 0.26 eV and PBEsol by 0.27 eV), and by 0.7 at most. In a change of those from one species or surface to another it missed by 0.29 eV, or 23% of the changes' mean size. That met our own marks. On the molecules by which we chose the PAW files, r²SCAN's shifts differed on average from those of all-electron PySCF, whose whole core relaxes, by 0.05 eV for C (1%; 10 molecules; 0.03 eV in the final-state part alone). No all-electron calculation has tested the frozen core of Ir. In tests on Al, Cu or Ru, a line moved by 0.02 eV on average and 0.07 at most with the holes twice as far apart, at the same coverage (6 holes, in PBEsol); by 0.01 eV on average and 0.02 at most with a finer k-mesh (6 holes, in PBEsol); by 0.04 eV on average and 0.14 at most with a cutoff of 600 eV and exact projectors (6 holes, in r²SCAN). At the top of a tall species the holes' distance moved one by 0.11 eV. No thicker slab of a metal was tested. No shift of a surface species from a free molecule was checked against measurements, and such a one also has the error of the face's vacuum level. The lines are for this coverage, and include the field of the species in the other cells. In three PBEsol tests outside metals, a quarter of the coverage moved a line by 0.14 to 0.37 eV, or 14 to 27% of the species' change to the vacuum level. A line also depends on its structure: bonds 0.02 Å shorter moved one molecule's Hf 4f by 0.22 eV.", "substrate": {"about": "Its own lines are of a hole in a supercell of 64 atoms of the bulk crystal, at the slab's calculated lattice. The scales' crystals have lattices of their own, so even a pure metal's line can differ a little from the one that sets its scale.", "binding_energy_eV": {"Ir 4f7/2": {"r²SCAN": 60.81, "RPBE": 60.81, "PBEsol": 60.81}}, "clean_face's_work_function_eV": {"r²SCAN": 5.56, "RPBE": 5.35, "PBEsol": 5.64}, "work_function_with_the_species_in_r²SCAN_eV": 5.35}, "lines": [{"line": "C 1s", "atom": "C1", "which_is": "C in CH2, bonded to 2 H, and to 2 Ir of the surface", "atoms_like_it_with_itself": 1, "bond_lengths_ang": {"H": [1.09, 1.1], "surface Ir": [2.06, 2.06]}, "height_over_the_clean_face's_outermost_heavy_atom_ang": 1.7, "binding_energy_eV": {"r²SCAN": 282.98, "RPBE": 283.09, "PBEsol": 283.18}, "shifts": [{"from": "free CH4's C bonded to 4 H", "eV": {"r²SCAN": -2.29, "RPBE": -2.4, "PBEsol": -2.02}, "initial-state_part_in_r²SCAN_eV": 2.41, "final-state_part_in_r²SCAN_eV": -4.7}], "in_r²SCAN": {"bader_charge_without_and_with_the_hole_e": [-0.3, -1.04], "species'_gain_of_bader_electrons_with_the_hole": 1.01, "correction_for_the_hole's_images_already_included_eV": -0.01}}, {"line": "Ir 4f7/2", "atom": "Ir2", "which_is": "surface Ir bonded to 9 Ir, and to C of the species", "atoms_like_it_with_itself": 2, "bond_lengths_ang": {"Ir": "2.70 to 2.78", "species C": [2.06]}, "height_over_the_clean_face's_outermost_heavy_atom_ang": 0.1, "binding_energy_eV": {"r²SCAN": 60.52, "RPBE": 60.52, "PBEsol": 60.52}, "shifts": [{"from": "the substrate's own line", "eV": {"r²SCAN": -0.29, "RPBE": -0.29, "PBEsol": -0.29}, "initial-state_part_in_r²SCAN_eV": -0.37, "final-state_part_in_r²SCAN_eV": 0.08}], "in_r²SCAN": {"bader_charge_without_and_with_the_hole_e": [0.05, -0.12], "correction_for_the_hole's_images_already_included_eV": 0.0}}], "agreement_of_the_functionals": {"shifts_whose_sign_they_agree_on": 2, "shifts_whose_sign_they_disagree_on": 0, "their_mean_span": "0.19 eV, or 15% of the shifts' mean size"}, "clean_face's_top_atoms'_binding_energies_in_r²SCAN_eV": ["Ir bonded to 9 Ir, 0.0 Å deep: 60.34", "Ir bonded to 12 Ir, 2.2 Å deep: 60.96"], "structure": {"about": "In Å, with z along the outward normal. The atoms with lines are numbered, and the rest of the species and the slab's nearest atoms follow.", "cell_ang": [[10.844, 0.0, 0.0], [-5.422, 9.391, 0.0], [0.0, 0.0, 19.0]], "atoms": ["C1 0.00 0.00 0.00", "Ir2 -0.76 1.13 -1.55", "H -0.77 -0.43 0.65", "H 0.80 0.45 0.59", "Ir 0.59 -1.22 -1.56", "Ir 2.00 1.16 -1.69", "Ir -2.11 3.46 -1.67", "Ir 0.59 3.49 -1.67", "Ir -3.48 1.13 -1.67", "Ir 0.58 1.90 -3.83", "Ir -0.76 -0.44 -3.82", "Ir -2.17 -1.24 -1.68", "Ir -2.13 1.91 -3.85"]}, "run_times": ["the ground state of a slab in VASP, in PBEsol and then RPBE and then r²SCAN (67 atoms): 1,467 s on 16 vCPUs (AMD EPYC).", "a core hole of a slab in VASP, in PBEsol and then RPBE and then r²SCAN, 2 runs (67 atoms): 2,096 to 2,509 s each on 16 vCPUs (AMD EPYC)."]}